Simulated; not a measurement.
{"formula": "Ca2BiH", "space_group": "P4/nmm", "property": "band gap", "method": {"name": "HSE06, without phonons or spin–orbit coupling, but for the values that name the coupling", "program": "dft", "known_error": "In our tests on 56 compounds of Tl, Pb or Bi, HSE06 without spin–orbit coupling missed the measured gap by 0.5 eV on average, and was usually too wide."}, "notes": ["The change that spin–orbit coupling makes to the gap is from HSE06 made self-consistent with it.", "The gap with the coupling is the one to compare with measurement.", "In our tests on 16 gaps under 4 eV, HSE06 with the coupling was 0.2 eV narrower than measured on average, and it can be 1 eV narrower in an ionic crystal."], "values": {"band_gap_eV": 0.85, "gap_type": "indirect", "valence_top_at": "Z", "conduction_bottom_at": "M", "least_direct_gap_eV": 1.78, "least_direct_gap_at": "Z", "band_gap_with_spin_orbit_eV": 0.46, "least_direct_gap_with_spin_orbit_eV": 1.39}, "structure": {"origin_choice": 2, "cell": {"a": 4.656, "c": 8.762}, "sites": [["Ca", "2a", 0.75, 0.25, 0], ["Ca", "2c", 0.25, 0.25, 0.3477], ["Bi", "2c", 0.25, 0.25, 0.7204], ["H", "2c", 0.25, 0.25, 0.0848]], "relaxed_in": "r²SCAN", "starting_structure": "a calculated one, made by putting other elements into a structure from the Materials Project or the Crystallography Open Database and relaxing it with the learned potential PET-OMat"}, "ground_state": {"method": "r²SCAN", "program": "dft", "energy_above_hull_meV_per_atom": 0, "band_gap_eV": 0.67, "band_gap_with_spin_orbit_eV": 0.32, "magnetic_order": "none"}, "run_times": {"this_property": ["HSE06 single point (8 atoms, 72 k-points): 9 s on 16 vCPUs (Intel Xeon).", "HSE06 single point with band energies (8 atoms, 18 k-points, bands at 2 k-points): 8 s on 16 vCPUs (AMD EPYC).", "HSE06+SOC single point with band energies (8 atoms, 18 k-points, bands at 2 k-points): 28 s on 16 vCPUs (AMD EPYC).", "Together these used 12 vCPU-minutes."]}}